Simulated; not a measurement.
{"formula": "C12H18F4O6", "space_group": "P2_12_12", "property": "orbital make-up of the electronic states", "method": {"name": "r²SCAN+rVV10, with Löwdin's projections of the states", "program": "our DFT code", "known_error": "In our tests on 61 crystals, our DFT code and VASP agreed within 0.05 eV on a centre and 1 point on a share nine times in ten, but another choice of orbitals often changes a share by 10 to 60% of itself, and typically moves a centre by 0.1 eV, or by 0.3 for an early metal's d and 0.7 for a metal's p."}, "notes": ["Our DFT code projects the states on free atoms' orbitals, made orthogonal by Löwdin's method, and our own script averages over energy, so counts and shares are approximate.", "A shell's centre is the mean energy of the middle 80% of its filled states, over all its element's atoms, and its marks are the means around their 10% and 90% points. Its count includes its share of the bonds, so a formally empty shell has one too.", "What a shell has below the lowest energy that is counted, as in the 2s bands of N, O and F, is left out, so its count can be short.", "Energies are from the valence-band top, and states are counted down to −12 eV. A shell may have gaps between its marks, so its centre is a mean and needn't be a level. Weight in a distant band can pull a mark far out, and the centre too.", "The shares of the highest filled and the lowest empty state are means over any states that are degenerate with them. Those within 0.3 eV can differ, since a flatter band nearby can outweigh that state.", "The rest of the states lies in shells that aren't named, such as most elements' outer s, or in no orbital, as between the atoms.", "The remaining notes are on the crystal's structure and ground state.", "In a crystal of molecules, the gap in r²SCAN+rVV10 was typically 35 to 45% narrower than by G₀W₀ in our tests."], "structure": {"cell": {"a": 5.083, "b": 18.275, "c": 7.603}, "sites": [["C", "4c", 0.0873, 0.1748, 0.3496], ["C", "4c", 0.0732, 0.3954, 0.0923], ["C", "4c", 0.0992, 0.0933, 0.3924], ["C", "4c", 0.1262, 0.4775, 0.0895], ["C", "4c", 0.0963, 0.8139, 0.1939], ["C", "4c", 0.1819, 0.8491, 0.8991], ["H", "4c", 0.0442, 0.6185, 0.2081], ["H", "4c", 0.0445, 0.621, 0.9785], ["H", "4c", 0.1429, 0.2344, 0.5582], ["H", "4c", 0.0481, 0.8667, 0.7956], ["H", "4c", 0.1812, 0.0598, 0.2869], ["H", "4c", 0.2859, 0.1918, 0.31], ["H", "4c", 0.2453, 0.4916, 0.974], ["H", "4c", 0.2443, 0.4922, 0.2048], ["H", "4c", 0.2733, 0.2914, 0.1184], ["O", "4c", 0.0063, 0.7854, 0.4927], ["O", "4c", 0.0263, 0.8558, 0.0601], ["O", "4c", 0.2194, 0.2718, 0.8038], ["F", "4c", 0.1496, 0.9314, 0.4294], ["F", "4c", 0.2456, 0.0833, 0.54]], "relaxed_in": "r²SCAN+rVV10", "starting_structure": "a measured one from the Crystallography Open Database"}, "values": {"filled_shells": {"C 2p": {"electrons_per_atom": 2.6, "centre_eV": -4.34, "lower_mark_eV": -8.3, "upper_mark_eV": -0.8}, "H 1s": {"electrons_per_atom": 0.7, "centre_eV": -4.14, "lower_mark_eV": -9.1, "upper_mark_eV": -0.9}, "O 2p": {"electrons_per_atom": 4.6, "centre_eV": -3.09, "lower_mark_eV": -7.6, "upper_mark_eV": -0.2}, "F 2p": {"electrons_per_atom": 5.3, "centre_eV": -4.48, "lower_mark_eV": -8.1, "upper_mark_eV": -2.3}}, "shares_within_0.3_eV_of_the_valence_band_top_percent": {"O 2p": 68, "C 2p": 19, "F 2p": 5, "H 1s": 4, "the rest": 4}, "shares_within_0.3_eV_of_the_conduction_band_bottom_percent": {"C 2p": 53, "O 2p": 34, "H 1s": 6, "F 2p": 1, "the rest": 6}, "shares_of_the_highest_filled_state_percent": {"O 2p": 66, "C 2p": 20, "F 2p": 6, "H 1s": 4, "the rest": 4}, "shares_of_the_lowest_empty_state_percent": {"C 2p": 52, "O 2p": 32, "H 1s": 8, "F 2p": 1, "the rest": 7}}, "ground_state": {"method": "r²SCAN+rVV10", "program": "our DFT code", "energy_above_hull_meV_per_atom": 231, "magnetic_order": "none"}, "notes_on_the_results": {"notes": ["The remaining notes are on the crystal's structure and ground state.", "Its volume ends 6% smaller than in the measured structure from which it began. The calculation leaves out thermal and zero-point expansion."]}, "run_times": {"this_property": ["Our DFT code, r²SCAN+rVV10 single point with density of states (80 atoms, 60 k-points, 264-point k-mesh for the density of states): 2.5 min on 16 vCPUs (AMD EPYC)."]}}